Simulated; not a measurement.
{"formula": "Cs3PuNb2O8", "space_group": "P-3m1", "property": "magnetic ground state among collinear orders", "method": {"name": "r²SCAN+U (U = 1 eV on Pu)", "program": "dft", "known_error": "Our tests don't give its error for the magnetic order of a compound of Np or Pu, and it can choose the wrong order, or give one to a crystal that really has none."}, "notes": ["The moments are spins alone, and a site's is that within a sphere whose radius is about 0.4 of its atom's shortest bond.", "The values with spin–orbit coupling rest on a further run, with no atom moved and the spins started along c. All the others leave it out. A small change in an actinide's spin doesn't show that the coupling matters little.", "The moments on plutonium are the spins alone, without the orbital moment, which opposes the spin and is usually as large or larger. The real moments on plutonium, and their order, may be quite different, or they may vanish. With five 5f electrons plutonium's real moment is about 1 μB at most, and with six it is zero, so a larger spin here doesn't mean a larger real moment.", "With spin–orbit coupling a gap in r²SCAN+U is usually too narrow, so it needn't be nearer the real one than the gap without.", "The nearest spins form triangles, whose three spins can't all be opposed. So a non-collinear order, which this search leaves out, may be lower."], "caution": "Some of these results are doubtful; see the notes after them.", "values": {"magnetic_order": "antiferromagnetic", "kind_of_order_is_decided_in_this_method": false, "net_moment_μB_per_formula_unit": 0.0, "site_moments_μB": {"Pu": [4.42, -4.42]}, "with_spin_orbit": {"sizes_of_spin_moments_μB": {"Pu": 4.26}}, "without_it_on_the_same_k_points": {"sizes_of_spin_moments_μB": {"Pu": 4.42}}, "list_of_orders": [{"order": "the ground state's order (spins opposed in none of the Pu–Pu pairs at 6.39 Å, all at 6.41 Å and none at 8.37 Å)", "energy_meV_per_magnetic_atom": -0.3}, {"order": "spins opposed in none of the Pu–Pu pairs at 6.39 Å, all at 6.41 Å and all at 8.37 Å", "energy_meV_per_magnetic_atom": -0.2}, {"order": "spins opposed in none of the Pu–Pu pairs at 6.39 Å, none at 6.41 Å and all at 8.37 Å", "energy_meV_per_magnetic_atom": 0.0}, {"order": "parallel spins", "energy_meV_per_magnetic_atom": 0}, {"order": "spins opposed in all of the Pu–Pu pairs at 6.39 Å, half at 6.41 Å and none at 8.37 Å", "energy_meV_per_magnetic_atom": 0.1}]}, "structure": {"cell": {"a": 6.403, "c": 8.368}, "sites": [["Cs", "1a", 0, 0, 0], ["Cs", "2d", "1/3", "2/3", 0.2929], ["Pu", "1b", 0, 0, 0.5], ["Nb", "2d", "1/3", "2/3", 0.7395], ["O", "2d", "1/3", "2/3", 0.9535], ["O", "6i", 0.1737, 0.8263, 0.6654]], "relaxed_in": "r²SCAN+U (U = 1 eV on Pu)", "starting_structure": "a calculated one from the Alexandria database"}, "ground_state": {"method": "r²SCAN+U", "program": "dft", "energy_above_hull_meV_per_atom": 3}, "notes_on_the_results": {"notes": ["By their coarse meshes of k-points, the list's energies can be several meV off.", "The lowest orders that were compared lie within 1 meV per magnetic atom of each other, so in this method the crystal would order only below about 10 K, if at all, unless other pairs of spins couple more strongly.", "The magnetic order is undecided, since the lowest states are too close to rank with confidence. One of them has a net moment of 5.0 μB per formula unit, and the values are for another. Spins are opposed in 2/3 of the Pu–Pu pairs at 6.40 Å and in none at 8.37 Å. The spins form alternating (100) layers, 5.5 Å apart. With its spins parallel, the net moment is 5.00 μB per formula unit, which counts the spin outside the spheres too.", "This is the lowest state found from six collinear starts. The list's distances and energies, per Pu, are from rougher runs with fewer k-points, on the structure relaxed from parallel spins. With the full k-points, and relaxed only where that promised a gain, this state lies 0.4 meV per Pu below parallel spins. Relaxing this order promised next to no gain, so its structure is the one to which the parallel start relaxed. The gap depends on the order: in r²SCAN+U and on the same k-points, another state, with a net moment of 5.0 μB per formula unit, has a gap that is 0.14 eV narrower. The list leaves out further states, from +0.3 up.", "An order of the f orbitals strains the crystal by up to 0.4% and shifts atoms by up to 0.04 Å, which is averaged out in the structure that is given. Before that averaging, Pu has 6 O (4 at 2.36 and 2 at 2.40 Å).", "The electrons with a U may settle in several states, and this is the lowest that a search found in this cell. The orbitals with a U have less symmetry than the starting structure, and the atoms were free to follow. A run that starts from free atoms' orbitals, with high parallel spins, ends instead in a metal. That lies 35 meV per atom above the lowest state that a search of the orbitals finds, with both on a starting guess that a learned potential had relaxed and DFT hadn't."]}}